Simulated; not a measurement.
{"material": "Fm-3m Co₂FeGa(110) on I4/mmm Pt₂Si(112)", "family": "joints between two conductors", "design": {"substrate": "Pt2Si", "film": "Co2FeGa", "fit": 1}, "method": "One abrupt interface between two stoichiometric slabs in vacuum, at 0 K, with the film strained to the substrate. Indices are on the axes of each space group's standard setting. Each crystal was relaxed beforehand in r²SCAN+rVV10 in VASP. The learned potential PET-MAD ranked its faces and endings, and with D3 chose the arrangement, and but for magnetic metals and some other magnets set the film's thinning and inner displacements and each slab's far face, which DFT holds as they are. r²SCAN+rVV10 in our DFT code (PAW, 480 eV, dipole correction) relaxed up to 6 Å on each side of the interface, and the same atoms of each slab alone, for up to three pairs of endings. The values are those of the pair with the highest work of separation less the cost of its two cuts, which is the potential's less what the bare slabs gain in DFT.", "check_against_measurements": {"summary": "The works were compared with published values for 30 pairs. The 6 pairs of solid elements, whose values rest on estimated surface energies, were 0.27 J/m² off (root mean square), but the 24 of a metal on a carbide, nitride or boride, mostly measured as liquid drops and then raised by 28% (the median by which the solid metals' calculated surface energies exceed their liquids' measured surface tensions), were 1.3 J/m² too high on average, and their differences hardly beat predicting none (1.15 against 1.26 J/m²). The work functions of 41 faces, nearly all of elements, were 0.31 eV off, and 0.11 eV too low on average. Works between other compounds, and the distance, are unchecked. About a fifth of the library was added after this comparison: most of its magnets, ordered alloys and semimetals, every crystal of over 24 atoms, and those with Pr, Nd or a noble gas.", "properties": {"work of separation": {"bar": "missed, with an error in a change of 1.18 J/m², against a bar of 0.45 and 1.44 for predicting no change", "least_change_taken_as_resolved": "1.45 J/m²"}, "contact potential": {"bar": "missed, with an error in a change of 0.41 eV, against a bar of 0.30 and 0.82 for predicting no change", "least_change_taken_as_resolved": "0.45 eV"}}}, "warnings": ["r²SCAN often makes a magnetic metal's moments too large, as it may Co₂FeGa's.", "Nothing tests how far the two crystals would react in time, or whether this interface could be grown. Other faces, endings or oxygen contents can give very different values."], "substrate": {"formula": "Pt2Si", "space_group": "I4/mmm", "lattice_lengths_A": [3.938, 3.938, 5.954], "face": "(112)", "cells_in_the_ending": 1, "outer_planes_before_relaxing": "Pt₂Si, Pt₂Si at 2.0 Å", "on_the_relaxed_bare_face": "each element's outermost atom lies at a depth of 0.0 Å for Si and 0.1 Å for Pt", "bare_work_function_eV": 5.3}, "film": {"formula": "Co2FeGa", "space_group": "Fm-3m", "lattice_lengths_A": [5.653, 5.653, 5.653], "face": "(110)", "cells_in_the_ending": 1, "outer_planes_before_relaxing": "Co₂FeGa, Co₂FeGa at 2.0 Å", "on_the_relaxed_bare_face": "each element's outermost atom lies at a depth of 0.0 Å for Ga, 0.1 Å for Co and 0.2 Å for Fe", "note": "The lattice lengths are the unstrained crystal's, and the bare levels the strained film's.", "bare_work_function_eV": 4.72}, "fit": "1 cell of Co₂FeGa(110) on 1 of Pt₂Si(112), with [1-10] along [11-1], in 22.7 Å² and 42 atoms; the film is strained by +2.0% and −1.5% in the plane and −0.3% along its normal", "values": {"work_of_separation_J_per_m2": 4.09, "shortest_distance_across_A": 2.36, "contact_potential_eV": -0.58}, "standard_errors": {}, "definitions": {"work_of_separation_J_per_m2": "The energy to part the interface into two relaxed slabs, with the film still strained.", "shortest_distance_across_A": "The shortest distance between an atom of the substrate and one of the film.", "contact_potential_eV": "The film's work function less the substrate's, on the bare faces that join."}, "search": ["the learned potential PET-MAD, with D3's dispersion, relaxed 32 placings, and has a work of separation of 4.00 J/m² for this one", "Pt₂Si ends, before relaxing and in one cell of its face, in Pt₂Si, Pt₂Si at 2.0 Å", "Co₂FeGa ends, before relaxing and in one cell of its face, in Co₂FeGa, Co₂FeGa at 2.0 Å", "the potential has no spin, and was given Ni in place of Co and Cr in place of Fe", "in the search, magnetic Co₂FeGa kept its bulk's structure throughout"], "other_endings": [], "bonding": "shortest distance across 2.36 Å (Co–Si, the film's atom first); contacts within 1.17 times their covalent radii and 0.7 Å of both atoms' shortest: Co–Si 8.8 per nm² at 2.36 Å, Ga–Pt 8.8 per nm² at 2.56 Å, Fe–Pt 8.8 per nm² at 2.62 Å, Co–Pt 17.6 per nm² at 2.87–2.88 Å", "magnetism": ["bulk Co₂FeGa is ferromagnetic, with 1.2 µB on Co and 2.9 µB on Fe and 5.1 µB for each formula unit, which came lowest from 10 collinear starts in VASP's r²SCAN before it was relaxed, by 144 meV for each magnetic atom; longer and non-collinear orders weren't tried, and the real crystal's may differ", "in our DFT code's spheres, which differ from VASP's, its magnetic atoms nearest the interface have 1.4 µB on Co and 3.0 µB on Fe, against 1.6 µB on Co and 3.0 µB on Fe at the bare face; inside the slab they have 1.3 µB on Co and 3.0 µB on Fe", "with spins started as in the bulk, the joined cell has 32.9 µB, and its parts 33.1"], "moments_of_the_structures_atoms_bohr_magnetons": [0.0, 0.0, 0.0, 0.0, 0.0, 0.0, 0.0, 0.0, 0.0, 0.01, 0.01, -0.0, 0.02, 0.02, -0.0, 0.04, 0.04, -0.03, 1.64, 1.64, 3.08, -0.09, 1.4, 1.4, 2.94, -0.06, 1.31, 1.31, 2.95, -0.06, 1.36, 1.36, 2.95, -0.06, 1.45, 1.45, 2.98, -0.06, 1.44, 1.44, 2.98, -0.05], "structure": {"cell_A": [[4.076, 0.0, 0.0], [0.0, 5.569, 0.0], [0.0, 0.0, 35.84]], "symbols": "Pt Pt Si Pt Pt Si Pt Pt Si Pt Pt Si Pt Pt Si Pt Pt Si Co Co Fe Ga Co Co Fe Ga Co Co Fe Ga Co Co Fe Ga Co Co Fe Ga Co Co Fe Ga", "substrate_atoms": 18, "positions_from_the_learned_potential_A": [[0.38, 1.43, 6.94], [0.38, 4.14, 6.94], [2.41, 2.79, 6.83], [2.4, 4.19, 8.9], [2.4, 1.39, 8.9], [0.36, 0.0, 8.83], [0.33, 1.39, 10.89], [0.33, 4.18, 10.89], [2.37, 2.79, 10.88], [2.37, 4.18, 12.89], [2.36, 1.39, 12.89], [0.33, 0.0, 12.91], [0.33, 1.39, 14.9], [0.33, 4.18, 14.9], [2.37, 2.79, 14.89], [2.37, 4.19, 16.86], [2.37, 1.39, 16.86], [0.37, 0.0, 17.07], [3.04, 4.18, 29.01], [3.04, 1.39, 29.01], [1.0, 2.78, 29.01], [1.0, 0.0, 29.01], [1.0, 1.39, 27.02], [1.0, 4.18, 27.02], [3.04, 0.0, 27.02], [3.04, 2.78, 27.02], [3.04, 4.18, 25.03], [3.04, 1.39, 25.03], [1.0, 2.78, 25.03], [1.0, 0.0, 25.03], [1.0, 1.39, 23.03], [1.0, 4.18, 23.03], [3.04, 0.0, 23.03], [3.04, 2.78, 23.03], [3.04, 4.18, 21.04], [3.04, 1.39, 21.04], [1.0, 2.78, 21.04], [1.0, 0.0, 21.04], [1.0, 1.39, 19.05], [1.0, 4.18, 19.05], [3.04, 0.0, 19.05], [3.04, 2.78, 19.05]], "relaxed_positions_A": [[0.38, 1.43, 6.94], [0.38, 4.14, 6.94], [2.41, 2.79, 6.83], [2.4, 4.19, 8.9], [2.4, 1.39, 8.9], [0.36, 0.0, 8.83], [0.33, 1.39, 10.89], [0.33, 4.18, 10.89], [2.37, 2.79, 10.88], [2.37, 4.18, 12.89], [2.37, 1.39, 12.89], [0.33, 0.0, 12.9], [0.32, 1.39, 14.89], [0.32, 4.18, 14.89], [2.36, 2.78, 14.88], [2.36, 4.18, 16.87], [2.36, 1.39, 16.87], [0.32, 0.0, 16.98], [2.37, 4.18, 28.98], [2.37, 1.39, 28.98], [0.33, 2.78, 28.98], [0.33, 0.0, 28.98], [0.33, 1.39, 26.99], [0.33, 4.18, 26.99], [2.37, 0.0, 26.99], [2.37, 2.78, 26.99], [2.37, 4.18, 25.0], [2.37, 1.39, 25.0], [0.33, 2.78, 25.0], [0.33, 0.0, 25.0], [0.33, 1.4, 22.97], [0.33, 4.17, 22.97], [2.37, 0.0, 23.0], [2.37, 2.78, 23.0], [2.36, 4.18, 20.99], [2.36, 1.39, 20.99], [0.32, 2.78, 20.96], [0.32, 0.0, 20.96], [0.32, 1.38, 18.89], [0.32, 4.18, 18.89], [2.36, 0.0, 19.09], [2.35, 2.78, 19.02]], "largest_force_eV_per_A": 0.02}, "run_times": ["structure search with the learned potential PET-MAD and D3 (42 atoms): 115 s on 16 vCPUs (AMD EPYC).", "r²SCAN+rVV10 relaxation of a slab in our DFT code, 3 runs (18 to 42 atoms): 22 to 961 s each on 16 vCPUs (AMD EPYC).", "r²SCAN+rVV10 single point of a slab in our DFT code, 3 runs (18 to 42 atoms): 16 to 237 s each on 16 vCPUs (AMD EPYC)."]}